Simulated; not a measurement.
{"formula": "WMo3Te4Se4", "space_group": "P3m1", "property": "dielectric response", "method": {"name": "r²SCAN perturbation theory for the field, and r²SCAN+rVV10 finite displacements for the vibrations, at 0 K", "program": "dft", "known_error": "In our tests against measurements, in r²SCAN, electronic permittivities over 5, in transition metals' compounds, were typically 16% too high (12 crystals), and static ones under 20 in those compounds were 13% off (10, mostly measured at room temperature)."}, "notes": ["In our tests on crystals that have gaps under 1.5 eV and no Pb or Bi, the electronic permittivity was up to 40% off.", "The indices and the reflectance, at normal incidence, hold well below the gap and above the vibrations, and the polarisability is by Clausius and Mossotti's relation. A single permittivity is a mean over directions, and the single index and the reflectance follow from the mean electronic permittivity. The principal indices are listed lowest first, and the birefringence is their spread.", "Tensors have x along a and y in the plane of a and b, and a Born tensor is that of the atom at its site's listed position, with a row for each direction of the field. An element's sites are numbered in the structure's order.", "The listed frequencies are harmonic, at Γ and transverse, with each degenerate set given once. Stability away from Γ wasn't calculated.", "The static permittivity is for a cell that keeps its shape, so it leaves out any part from a piezoelectric strain.", "The values leave out spin–orbit coupling.", "The remaining notes are on the crystal's structure and ground state.", "Without spin–orbit coupling, a narrow gap in r²SCAN+rVV10 of a compound of Sb, Te, Hg or Tl can be too wide as well as too narrow."], "caution": "Some of these results are doubtful; see the notes after them.", "structure": {"cell": {"a": 3.415, "c": 27.369}, "sites": [["W", "1a", 0, 0, 0], ["Mo", "1a", 0, 0, 0.4856], ["Mo", "1b", "1/3", "2/3", 0.2362], ["Mo", "1b", "1/3", "2/3", 0.7497], ["Te", "1a", 0, 0, 0.6823], ["Te", "1a", 0, 0, 0.817], ["Te", "1b", "1/3", "2/3", 0.4182], ["Te", "1b", "1/3", "2/3", 0.5529], ["Se", "1a", 0, 0, 0.1769], ["Se", "1a", 0, 0, 0.2955], ["Se", "1b", "1/3", "2/3", 0.0594], ["Se", "1b", "1/3", "2/3", 0.9406]], "relaxed_in": "r²SCAN+rVV10", "starting_structure": "a calculated one from the Alexandria database"}, "values": {"static_permittivity": 15.1, "electronic_permittivity": 14.3, "ionic_permittivity": 0.72, "refractive_index": 3.79, "principal_refractive_indices": [2.761, 4.206, 4.206], "birefringence": 1.445, "reflectance_below_the_gap": 0.339, "electronic_polarisability_Å3_per_formula_unit": 53.9, "static_permittivity_tensor": [[18.7, 0, 0], [0, 18.7, 0], [0, 0, 7.73]], "electronic_permittivity_tensor": [[17.7, 0, 0], [0, 17.7, 0], [0, 0, 7.62]], "born_charges_e": [{"site": "W", "mean": -0.94, "tensor": [[-0.98, 0, 0], [0, -0.98, 0], [0, 0, -0.84]]}, {"site": "Mo1", "mean": -2.48, "tensor": [[-3.23, 0, 0], [0, -3.23, 0], [0, 0, -1.0]]}, {"site": "Mo2", "mean": -1.33, "tensor": [[-1.49, 0, 0], [0, -1.49, 0], [0, 0, -1.01]]}, {"site": "Mo3", "mean": -2.48, "tensor": [[-3.23, 0, 0], [0, -3.23, 0], [0, 0, -0.99]]}, {"site": "Te1", "mean": 1.24, "tensor": [[1.61, 0, 0], [0, 1.61, 0], [0, 0, 0.48]]}, {"site": "Te2", "mean": 1.24, "tensor": [[1.61, 0, 0], [0, 1.61, 0], [0, 0, 0.49]]}, {"site": "Te3", "mean": 1.23, "tensor": [[1.61, 0, 0], [0, 1.61, 0], [0, 0, 0.45]]}, {"site": "Te4", "mean": 1.24, "tensor": [[1.61, 0, 0], [0, 1.61, 0], [0, 0, 0.5]]}, {"site": "Se1", "mean": 0.67, "tensor": [[0.75, 0, 0], [0, 0.75, 0], [0, 0, 0.51]]}, {"site": "Se2", "mean": 0.69, "tensor": [[0.75, 0, 0], [0, 0.75, 0], [0, 0, 0.57]]}, {"site": "Se3", "mean": 0.46, "tensor": [[0.49, 0, 0], [0, 0.49, 0], [0, 0, 0.39]]}, {"site": "Se4", "mean": 0.47, "tensor": [[0.49, 0, 0], [0, 0.49, 0], [0, 0, 0.44]]}], "infrared_active_frequencies_cm-1": [16, 24, 26, 28, 39, 120, 121, 163, 169, 176, 178, 237, 242, 242, 243, 250, 274, 295, 297, 297, 342], "permittivity_that_each_adds": [0.0, 0.0, 0.0, 0.0, 0.0, 0.0, 0.0, 0.0, 0.0, 0.0, 0.0, 0.02, 0.3, 0.3, 0.0, 0.0, 0.06, 0.03, 0.0, 0.0, 0.01], "other_optical_frequencies_cm-1": [17], "highest_polar_longitudinal_frequency_cm-1": 343}, "ground_state": {"method": "r²SCAN+rVV10", "program": "dft", "energy_above_hull_meV_per_atom": 33, "magnetic_order": "none"}, "notes_on_the_results": {"notes": ["The least direct gap is only 0.51 eV in r²SCAN+rVV10, whose gaps are usually too narrow, so the electronic permittivity and the figures that grow with it may be too large. In our tests r²SCAN's ε∞ was 7% above measurement in GaAs, but 29% in Cu₂O, whose band edge has d states.", "Of the 0.72 that the ions add to the mean permittivity, 0.30 comes from the vibration at 242 cm⁻¹ (kinetic energy 73% Mo and 27% Te), 0.30 from that at 242 cm⁻¹ (73% Mo and 27% Te) and 0.06 from that at 274 cm⁻¹ (62% Mo and 38% Se). The polar vibrations' mean frequency, weighted by what each adds and taken over inverse squares, is 247 cm⁻¹. That leaves out those under 242 cm⁻¹, which together add only 0.02.", "The lowest optical vibration's kinetic energy is 32% Te, 31% W, 26% Se and 12% Mo, and the highest one's 62% Mo and 38% Se.", "The lowest frequency is too near zero to tell whether the crystal would distort, since for such a vibration a real one under 20 cm⁻¹ can't be told from an imaginary one."]}, "run_times": {"this_property": ["r²SCAN+rVV10 finite-difference Γ-point phonons with their ground state (12 atoms, 144 k-points): 6.8 min on 16 vCPUs (Intel Xeon).", "r²SCAN DFPT permittivity and Born charges with their ground state (12 atoms, 144 k-points, further k-points of its own for the field's response): 84 s on 16 vCPUs (Intel Xeon).", "Together these used 2.2 vCPU-hours."]}}